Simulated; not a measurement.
{"formula": "CuI", "space_group": "F-43m", "property": "sound speeds, the Debye temperature, and rough estimates of the thermal conductivity", "method": {"name": "Christoffel's equation for sound, starting from the crystal as relaxed in optB88-vdW", "program": "VASP 6.6.1", "run_in": "optB88-vdW", "by_quantity": ["Debye temperature, longitudinal speed of sound, transverse speed of sound: optB88-vdW, from the elastic constants"], "in_general": "The elastic constants, from strained cells in the ground state's own method, give the speeds and the Debye temperature. Cahill's model gives the conductivity of a glass, and Slack's formula a rough one for the crystal, with no scattering calculated and the anharmonicity guessed from Poisson's ratio. In our test on 51 measured crystals, with r²SCAN's elastic constants, Slack's was typically off by a factor of 2.6, either way. The ground state's own program gives the stresses. Our own scripts fit the elastic constants to them, and apply the published formulas."}, "values": {"longitudinal_sound_speed_of_a_polycrystal_in_km/s": 3.25, "shear_sound_speed_of_a_polycrystal_in_km/s": 1.56, "Debye_mean_of_the_sound_speeds_in_km/s": 1.73, "highest_sound_speed_in_any_direction_in_km/s": 3.48, "lowest_sound_speed_in_any_direction_in_km/s": 1.17, "acoustic_impedance_of_a_polycrystal_in_MRayl": 18.4, "Debye_temperature_from_the_elastic_constants_in_K": 170, "least_lattice_thermal_conductivity_at_300_K_by_Cahill's_model_in_W/(m_K)": 0.37, "lattice_thermal_conductivity_at_300_K_by_Slack's_formula_in_W/(m_K)": 2.0}, "structure": {"cell": {"a": 6.071}, "sites": [["Cu", "4a", 0, 0, 0], ["I", "4c", 0.25, 0.25, 0.25]], "relaxed_in": "optB88-vdW", "starting_structure": "a measured one from the Crystallography Open Database"}, "notes_on_the_results": {"notes": ["Sound, from the elastic constants by VASP's optB88-vdW: in a polycrystal 3.25 km/s lengthwise and 1.56 in shear, from a bulk modulus of 41.4 GPa, a shear modulus of 13.8 GPa and a density of 5.65 g/cm³. Its acoustic impedance is 18.4 MRayl.", "The three waves' speeds in km/s are 3.02, 1.90 and 1.90 along a. Over all directions they range from 1.17 to 3.48.", "Debye temperature: 170 K, from a mean speed of 1.73 km/s, which is over the single crystal's directions and weights the slowest waves most.", "Cahill's model gives 0.37 W/(m K) at 300 K for the conductivity that its lattice would have as a glass, which is roughly the least that it could have.", "Slack's formula gives 2 W/(m K) at 300 K, for 2 atoms in the primitive cell and a Grüneisen parameter of 2.13, which is only guessed from Poisson's ratio, 0.35. No scattering of phonons was calculated."]}, "run_times": {"this_calculation": ["The learned potential PET-OMat, finite-difference Hessian to precondition DFT's relaxation, 2 runs (2 atoms): 9 to 10 s each on 4 vCPUs (AMD EPYC).", "VASP, optB88-vdW relaxation in a fixed cell for the elastic constants, 2 runs (2 atoms, 7×7×7 k-mesh, 3 steps): 48 s to 1.9 min each on 16 vCPUs (AMD EPYC).", "Together these used 44 vCPU-minutes."]}}